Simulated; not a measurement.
{"material": "Cu₉Al₄ with Au on 7 of 36 Cu sites and Zn on 6 of 16 Al sites", "family": "alloyed compounds of solder joints and wire bonds", "design": {"compound": "Cu9Al4", "pad_additive": "Au", "pad_percent": 20, "solder_additive": "Zn", "solder_percent": 40}, "formula": "Cu29Au7Al10Zn6", "started_from": "a structure of the plain compound from a list of calculated crystals, which a learned potential may have relaxed", "space_group_of_that_start": "P-43m", "method": "r²SCAN, at 0 K, with the cell and atoms relaxed and without spin–orbit coupling", "check_against_measurements": {"summary": "For plain compounds the change of volume passed its check against diffraction, where differences between two missed by 1.6 percentage points (root mean square, 106 crystals), or 2.1 for those of Fe and Co (19). So did an additive's effect on it in alloys without Fe or Co, missing by 0.8 in 10 series. The heat was compared with calorimetry on 52 crystals, and on 11 additions, whose effects it missed by 3.7 kJ for each mole of atoms, against a bar of 2.5, and the energy above rivals is unchecked.", "properties": {"change of volume": {"bar": "missed, with an error in an additive's effect of 1.01 percentage points in alloys with Fe or Co, the only ones that missed, against a bar of 1 and 1.7 for predicting no change", "least_change_taken_as_resolved": "2.2 percentage points"}, "heat of reaction": {"bar": "missed, with an error in a change of 11 kJ for each mole of atoms, against a bar of 8 and 27 for predicting no change", "least_change_taken_as_resolved": "11.1 kJ/mol of atoms"}}}, "warnings": "The compound is in the lowest of the ordered structures that were tried, which isn't always the one that is known, and it may form only when hot or under pressure. Most measured compounds of Cu, Ni, Fe and Co give out more heat than is calculated, so a positive heat needn't mean that one doesn't form. The rivals are the elements and a list of binary compounds, calculated in the same way, with no solid solutions or ternary compounds. Phonons aren't tested.", "volume_change_on_forming_from_the_solid_elements_percent": -2.6, "heat_of_formation_kJ_per_mole_of_atoms": -19.1, "energy_above_its_rivals_kJ_per_mole_of_atoms": 0.95, "rivals_lowest_mixture_by_shares_of_the_atoms": {"Au2Al": 0.026, "AuZn": 0.231, "Cu3Al": 0.735, "Cu3Au": 0.009}, "largest_move_of_an_atom_on_relaxing_angstrom": 0.36, "largest_strain_of_the_cells_shape_percent": 1.1, "passes_the_test_of_stability": true, "test_of_stability": "On relaxing, no atom moves by over 0.6 Å and the cell's shape strains by at most 12%. The crystal also lies at most 5 kJ for each mole of atoms above its rivals, or, if the compound without additives already lies above its own rivals, at most 5 kJ more than that.", "volume_cubic_angstrom_per_atom": 13.116, "density_g_per_cm3": 9.456, "structure_before_relaxing": {"cell_angstrom": [[6.2297, -6.2297, 0.0], [6.2297, 6.2297, 0.0], [0.0, 0.0, 8.8102]], "symbols": ["Zn", "Zn", "Zn", "Zn", "Al", "Al", "Al", "Al", "Al", "Al", "Al", "Al", "Al", "Al", "Zn", "Zn", "Cu", "Cu", "Cu", "Au", "Cu", "Cu", "Cu", "Cu", "Cu", "Cu", "Cu", "Cu", "Au", "Cu", "Au", "Au", "Cu", "Cu", "Cu", "Au", "Au", "Cu", "Cu", "Au", "Cu", "Cu", "Cu", "Cu", "Cu", "Cu", "Cu", "Cu", "Cu", "Cu", "Cu", "Cu"], "fractional_positions": [[0.87496, 0.12504, 0.12504], [0.87496, 0.87496, 0.87496], [0.12504, 0.87496, 0.12504], [0.12504, 0.12504, 0.87496], [0.53214, 0.811, 0.189], [0.189, 0.46786, 0.189], [0.46786, 0.811, 0.811], [0.189, 0.53214, 0.811], [0.189, 0.189, 0.46786], [0.811, 0.811, 0.46786], [0.811, 0.53214, 0.189], [0.811, 0.46786, 0.811], [0.53214, 0.189, 0.811], [0.46786, 0.189, 0.189], [0.189, 0.811, 0.53214], [0.811, 0.189, 0.53214], [0.32449, 0.32449, 0.67551], [0.0, 0.64387, 0.0], [0.0, 0.0, 0.35613], [0.0, 0.0, 0.64387], [0.35613, 0.0, 0.0], [0.64387, 0.0, 0.0], [0.5, 0.85351, 0.5], [0.5, 0.14649, 0.5], [0.5, 0.5, 0.85351], [0.5, 0.5, 0.14649], [0.0, 0.35613, 0.0], [0.14649, 0.5, 0.5], [0.68094, 0.31906, 0.02731], [0.97269, 0.68094, 0.68094], [0.02731, 0.68094, 0.31906], [0.31906, 0.97269, 0.31906], [0.31906, 0.02731, 0.68094], [0.31906, 0.31906, 0.97269], [0.68094, 0.68094, 0.97269], [0.68094, 0.02731, 0.31906], [0.97269, 0.31906, 0.31906], [0.68094, 0.97269, 0.68094], [0.02731, 0.31906, 0.68094], [0.31906, 0.68094, 0.02731], [0.32449, 0.67551, 0.32449], [0.67551, 0.67551, 0.67551], [0.67551, 0.32449, 0.32449], [0.83104, 0.83104, 0.16896], [0.83104, 0.16896, 0.83104], [0.16896, 0.16896, 0.16896], [0.16896, 0.83104, 0.83104], [0.60589, 0.60589, 0.39411], [0.60589, 0.39411, 0.60589], [0.39411, 0.39411, 0.39411], [0.39411, 0.60589, 0.60589], [0.85351, 0.5, 0.5]]}, "structure_after_relaxing": {"cell_angstrom": [[6.1541, -6.2751, 0.0], [6.1541, 6.2751, 0.0], [0.0, 0.0, 8.8305]], "symbols": ["Zn", "Zn", "Zn", "Zn", "Al", "Al", "Al", "Al", "Al", "Al", "Al", "Al", "Al", "Al", "Zn", "Zn", "Cu", "Cu", "Cu", "Au", "Cu", "Cu", "Cu", "Cu", "Cu", "Cu", "Cu", "Cu", "Au", "Cu", "Au", "Au", "Cu", "Cu", "Cu", "Au", "Au", "Cu", "Cu", "Au", "Cu", "Cu", "Cu", "Cu", "Cu", "Cu", "Cu", "Cu", "Cu", "Cu", "Cu", "Cu"], "fractional_positions": [[0.89244, 0.10756, 0.09321], [0.87774, 0.87774, 0.87254], [0.10756, 0.89244, 0.09321], [0.12226, 0.12226, 0.87254], [0.54644, 0.79637, 0.19558], [0.20363, 0.45356, 0.19558], [0.46968, 0.81776, 0.81034], [0.18224, 0.53032, 0.81034], [0.19018, 0.19018, 0.46363], [0.80982, 0.80982, 0.46363], [0.79637, 0.54644, 0.19558], [0.81776, 0.46968, 0.81034], [0.53032, 0.18224, 0.81034], [0.45356, 0.20363, 0.19558], [0.20294, 0.79706, 0.54552], [0.79706, 0.20294, 0.54552], [0.32331, 0.32331, 0.67902], [-0.01167, 0.64326, -0.01014], [-0.0, 0.0, 0.33411], [-0.0, 0.0, 0.62755], [0.35674, 0.01167, -0.01014], [0.64326, -0.01167, -0.01014], [0.50101, 0.85002, 0.51254], [0.49899, 0.14998, 0.51254], [0.5, 0.5, 0.85833], [0.5, 0.5, 0.1606], [0.01167, 0.35674, -0.01014], [0.14998, 0.49899, 0.51254], [0.68519, 0.31481, 0.03383], [0.9711, 0.68313, 0.68407], [0.03655, 0.6832, 0.31029], [0.3168, 0.96345, 0.31029], [0.31687, 0.0289, 0.68407], [0.31602, 0.31602, 0.96547], [0.68398, 0.68398, 0.96547], [0.6832, 0.03655, 0.31029], [0.96345, 0.3168, 0.31029], [0.68313, 0.9711, 0.68407], [0.0289, 0.31687, 0.68407], [0.31481, 0.68519, 0.03383], [0.33813, 0.66187, 0.34094], [0.67669, 0.67669, 0.67902], [0.66187, 0.33813, 0.34094], [0.83062, 0.83062, 0.1565], [0.8282, 0.1718, 0.82416], [0.16938, 0.16938, 0.1565], [0.1718, 0.8282, 0.82416], [0.60569, 0.60569, 0.41031], [0.60234, 0.39766, 0.61923], [0.39431, 0.39431, 0.41031], [0.39766, 0.60234, 0.61923], [0.85002, 0.50101, 0.51254]]}, "additives_sites": "One ordered arrangement, the lowest that the learned potential PET-MAD found on relaxing candidates. It also gave the starting volume.", "run_times": ["search of arrangements with the learned potential PET-MAD (52 atoms): 515 s on 16 vCPUs (AMD EPYC).", "r²SCAN relaxation of the cell, 2 runs (52 atoms): 1,539 to 1,999 s each on 16 vCPUs (AMD EPYC).", "r²SCAN bands in the DFT code (52 atoms): 416 s on 16 vCPUs (Intel Xeon)."]}